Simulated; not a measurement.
{"title": "HF replacing CH₃ on (*O)₃Si(CH₃), with H₂O as the proton's relay, on amorphous SiO₂ with 4.1 Si–CH₃ per nm², at site 3", "sort": "exchange of an end group", "process": "chemical etching, by neutral molecules or atoms in a vacuum, with no ions, light or solvent", "equation": "(*O)₃Si(CH₃) + HF(g) + H₂O(g) → (*O)₃SiF + CH₄(g) + H₂O(g)", "notation": "A star marks an atom that is bound to the rest of the solid, a dot a dangling bond, and (g) one molecule or atom in the gas.", "surface": "amorphous SiO₂ with 4.1 Si–CH₃ per nm². The values are those of this slab's site 3 alone, and a glass's other sites can differ widely, even with the same formula.", "molecules": ["HF, hydrogen fluoride", "H₂O, water"], "series": [{"series": "A molecule breaks one of a surface atom's bonds (the etchant: HF; the surface: amorphous SiO₂ with 4.1 Si–CH₃ per nm²; the site: 3; the bond: to CH₃; the atom's end groups: (CH₃); the atom's bonds to the solid: 3)", "what_changes": "the proton's relay", "here": "H₂O"}, {"series": "A molecule breaks one of a surface atom's bonds (the etchant: HF; the proton's relay: H₂O; the atom's end groups: (CH₃); the atom's bonds to the solid: 3; the kind of bond: an end group's)", "what_changes": "the surface and its site", "here": "amorphous SiO₂ with 4.1 Si–CH₃ per nm²; site 3; (*O)₃Si(CH₃); bond to CH₃"}], "method": {"slab": "The slab was cut from a glass that the learned potential PET-MAD-S 1.6 quenched from the melt, and that r²SCAN+rVV10 relaxed to zero stress. Its lower part is held, and the cut bonds there are capped with H or OH. That potential chose which silanols to condense, and annealed the top, and r²SCAN+rVV10 then chose among several forms. CH₃ took the place of every silanol's OH, and one Si bears two. For this record DFT relaxed all but the 34 held atoms of the slab's 113 (Si₂₉C₆H₂₄O₅₄), in a periodic cell of 12.05 by 12.04 Å at 91° (1.45 nm²) that is 27.5 Å high. The cell's sides and the held atoms' places were set beforehand, with our DFT code, another plane-wave PAW code.", "dft": "Plane-wave PAW DFT in VASP 6.6.1, with a cutoff of 500 eV, the Γ point alone, Gaussian smearing of 0.01 eV and a dipole correction. Each gas is one molecule in a box, at the same cutoff. The PAW datasets are VASP's C_GW_new, F_GW_new, H_GW, O_GW_new and Si, whose projectors are applied in real space on slabs. Structures were converged on r²SCAN+rVV10's own forces, to 0.03 eV/Å unless a doubt says otherwise, by our optimiser, in which a learned potential only chooses the next point. Each energy is then a single point from a fresh start, with its total moment held at a whole number. Where a closed shell on a slab had orbitals that polarise easily, or a narrow gap, a start with opposed moments was tried too, and a triplet if that won, if the gap was narrow or, in r²SCAN+rVV10, if one atom had filled and empty levels close together. A molecule with a small gap was tried at other total moments. Other methods began from r²SCAN+rVV10's moments, and on a slab kept an open shell's total. The lowest state is given, and that search can miss a lower one. The values in HSE06-D3(BJ), rev-vdW-DF2 and RPBE are such single points on r²SCAN+rVV10's structures, and not those methods' own minima or saddles. RPBE has no dispersion term, so can put a state that dispersion binds, as it does a large adsorbed molecule, far too high. Short launches in RPBE start each run, seed its spins, and print the charges of r²SCAN+rVV10's orbitals, which they then hold still. Their energies and forces, of which VASP can warn, aren't used. HSE06's exact exchange is on VASP's coarser grid (PRECFOCK = Fast), which by an estimate puts about 1% of such cases off by 0.02 to 0.05 eV, or over 10% of a small value.", "search": "Paths were searched with the potential PET-MAD (PET-MAD-S 1.6, learned from r²SCAN without spin), with D3(BJ) added. From 1 choice of reacting atoms it relaxed 179 poses with the bonds half made, tried to climb from 33 of them to saddles, and drove the bonds from 16 other starts, and found 31 paths, repeats included. 6 of the lowest paths were then tried in DFT. Each saddle has a negative curvature in DFT, and was followed down on both sides. A lower path, or another reaction altogether, may exist. Any barrier between the gas and the path's start wasn't searched for in DFT. Beside those counts, a second search from 40 new starts, with another learned potential, offered DFT no further path. The lowest product was also sought by a second search, from new starts. Adsorbed forms were then sought again, by 236 relaxations on PET-MAD, this time also keeping those in which a proton passes to a base. DFT relaxed none of the new forms. ", "clusters": "A value “on a cluster” is the slab's in HSE06-D3(BJ), plus the named method's less HSE06-D3(BJ)'s on CH11FO4Si2, which is cut from each structure around the reacting atoms, with H on its 5 cut bonds. A gas is its own cluster. Those runs are PySCF's, all-electron and scalar-relativistic (X2C), with density fitting and no counterpoise correction. The functionals are in x2c-TZVPPall with added diffuse functions, and the VV10 and rVV10 terms are evaluated on densities that were converged without them. CCSD(T) is on restricted Hartree–Fock orbitals in x2c-TZVPPall, with a frozen core, and without the empty natural orbitals that MP2 and HSE06 hardly fill. MP2 adds those orbitals and the step to x2c-QZVPPall with diffuse functions, without extrapolating. Whatever the cluster leaves out, such as most of a molecule's binding by dispersion, stays the hybrid's. As a test of the cut, the change from r²SCAN+rVV10 to HSE06-D3(BJ) in the barrier differs by 0.13 eV between cluster and slab, or 6% of that value. In six steps of deposition, ωB97M-V's values on a cluster lay a mean 0.07 eV (6%) from its values on the whole slab in our DFT code, mostly binding more, and 0.19 eV (25%) for one adsorption.", "zero_point_terms": "They are harmonic, from the vibrations of 13 atoms at and around the reacting bonds, with all the others held. DFT's are from central differences of 0.03 Å, which soften the turning of an X–H, so that a free H₂'s or HF's reads up to about 200i cm⁻¹. "}, "known_errors": ["Where 17 saddles from the same search were set against experiments, mostly for small molecules on silicon and metals, r²SCAN+rVV10's energy from the gas was off by 0.38 eV on average (70% of their mean size), and too low in 16. Against seven measured activation energies of eliminations from silanes, halodisilanes and germanes in the gas, r²SCAN+rVV10 with zero-point terms was off by 0.18 eV on average (8%), and missed our mark on the changes between like reactions (0.28 eV off, or about 100% of their mean size). On those molecules ωB97M-V (7%) and CCSD(T) (5%) met our marks. The highest step of one atom's removal didn't predict the measured activation energies of eight whole etches of Si and SiO₂, and missed our mark. Three of those, all by halogens or their atoms, had a stage for which no path to a stable product was found, and the other five were off by 0.8 eV on average (about 80%). These checks, and any counts of repeated searches, are from calculations in our DFT code, another code. The quickest 26 of 28 steps that were searched afresh in both codes had the same sort of outcome, though in one a search found only a part of the path. Their r²SCAN+rVV10 barriers and other energies differed by a mean 0.018 eV (under 2%), and by at most 0.05 eV but for two reaction energies (0.13 and 0.28 eV), whose searches probably found different products. The other 2 weren't compared.", "In a random 44 steps with a whole barrier, a harder search from another seed moved that by a mean 0.04 eV (3%), and lowered no highest saddle by over 0.05 eV, but in two it found only a barrier 0.3 or 0.5 eV (5 or 48%) higher. Of eight with a partial or stray path, it lowered one by 1.05 eV (75% of those barriers' mean). Of 11 with no barrier, it gave a saddle in one. ", "Energies are electronic ones, extrapolated to no smearing, with no zero-point, thermal or entropy terms and no spin–orbit coupling. They hold for this slab and coverage, and the slab's size wasn't varied for this case.", "A lower adsorbed form may still lie nearby. "], "doubts": ["This is one patch of 1.5 nm² of one glass, whose sites differ from each other and from other patches'. It has strained small rings, and hollows about 5 Å deep. Its CH₃ are crowded, so taking one off can also release strain."], "reacting_bonds": {"mechanism_searched": "The reacting Si atom gains F, and the C atom from which it parts gains H. The proton goes by way of H₂O, which takes it and gives up one of its own.", "site_and_mechanism": "by a relay", "bonds_to_form": ["Si74–F114", "O116–H115", "C94–H117"], "bonds_to_break": ["F114–H115", "O116–H117", "Si74–C94"]}, "outcome": "Two saddles were found on the path. On the way other bonds change, and later change back (in intermediate 1, O77–H115 formed). A proton is held on the way by the surface's own O, so the surface helps this path as a base or a relay would. ", "values": [{"quantity": "barrier", "definition": "The energy of saddle 2 less that of the adsorbed complex. It's the path's largest rise from a minimum to a later saddle. The path itself starts 0.26 eV above the latter, and no barrier between those two was calculated.", "eV": {"r²SCAN+rVV10": 2.06, "CCSD(T) on a cluster": 2.27, "HSE06-D3(BJ)": 2.12, "rev-vdW-DF2": 1.99, "RPBE": 1.75, "ωB97M-V on a cluster": 2.15}, "agreement": "The slab's 3 methods with dispersion span 0.13 eV, or 6% of r²SCAN+rVV10's value.", "zero_point_term_to_add_eV": {"r²SCAN+rVV10": -0.07}}, {"quantity": "saddle's energy from the gas", "definition": "The energy of saddle 2 less that of the reactants apart. It's negative where the saddle lies below the gas's level.", "eV": {"r²SCAN+rVV10": 0.94, "CCSD(T) on a cluster": 1.43, "HSE06-D3(BJ)": 1.22, "rev-vdW-DF2": 1.02, "RPBE": 1.78, "ωB97M-V on a cluster": 1.26}, "agreement": "The slab's 3 methods with dispersion agree on the sign, and span 0.28 eV, or 30% of r²SCAN+rVV10's value. RPBE, without dispersion, has the same sign as r²SCAN+rVV10.", "zero_point_term_to_add_eV": {"r²SCAN+rVV10": 0.11}}, {"quantity": "reverse barrier", "definition": "The energy of saddle 2 less that of the path's end. It's the largest such rise on the way back from the path's end.", "eV": {"r²SCAN+rVV10": 3.08, "CCSD(T) on a cluster": 3.52, "HSE06-D3(BJ)": 3.21, "rev-vdW-DF2": 2.99, "RPBE": 3.45, "ωB97M-V on a cluster": 3.31}, "agreement": "The slab's 3 methods with dispersion span 0.22 eV, or 7% of r²SCAN+rVV10's value.", "zero_point_term_to_add_eV": {"r²SCAN+rVV10": 0.0}}, {"quantity": "adsorption energy", "definition": "The energy of the adsorbed complex less that of the reactants apart. It's negative where the gas binds, before it reacts. Only places near the reacting sites were searched.", "eV": {"r²SCAN+rVV10": -1.12, "CCSD(T) on a cluster": -0.84, "HSE06-D3(BJ)": -0.9, "rev-vdW-DF2": -0.96, "RPBE": 0.02, "ωB97M-V on a cluster": -0.89}, "agreement": "The slab's 3 methods with dispersion agree on the sign, and span 0.22 eV, or 20% of r²SCAN+rVV10's value.", "zero_point_term_to_add_eV": {"r²SCAN+rVV10": 0.18}}, {"quantity": "reaction energy", "definition": "The energy of the products apart less that of the reactants apart. It's negative where the step releases energy. The surface after was relaxed from this path's end, and may not be in its lowest form.", "eV": {"r²SCAN+rVV10": -1.71, "CCSD(T) on a cluster": -1.67, "HSE06-D3(BJ)": -1.55, "rev-vdW-DF2": -1.55, "RPBE": -1.69, "ωB97M-V on a cluster": -1.62}, "agreement": "The slab's 3 methods with dispersion agree on the sign, and span 0.16 eV, or 9% of r²SCAN+rVV10's value. RPBE, without dispersion, has the same sign as r²SCAN+rVV10.", "zero_point_term_to_add_eV": {"r²SCAN+rVV10": 0.04}}, {"quantity": "reaction energy before anything leaves", "definition": "The energy of the path's end less that of the reactants apart.", "eV": {"r²SCAN+rVV10": -2.15, "CCSD(T) on a cluster": -2.09, "HSE06-D3(BJ)": -1.99, "rev-vdW-DF2": -1.97, "RPBE": -1.67, "ωB97M-V on a cluster": -2.04}, "agreement": "The slab's 3 methods with dispersion agree on the sign, and span 0.18 eV, or 8% of r²SCAN+rVV10's value. RPBE, without dispersion, has the same sign as r²SCAN+rVV10.", "zero_point_term_to_add_eV": {"r²SCAN+rVV10": 0.11}}, {"quantity": "desorption energy of what leaves", "definition": "The energy of the products apart less that of the path's end. It includes the surface's relaxation afterwards, and no barrier to it was searched for.", "eV": {"r²SCAN+rVV10": 0.44, "CCSD(T) on a cluster": 0.42, "HSE06-D3(BJ)": 0.44, "rev-vdW-DF2": 0.42, "RPBE": -0.01, "ωB97M-V on a cluster": 0.42}, "agreement": "The slab's 3 methods with dispersion agree on the sign, and span 0.02 eV, or 5% of r²SCAN+rVV10's value.", "zero_point_term_to_add_eV": {"r²SCAN+rVV10": -0.07}}], "rate_constants": {"about": "log₁₀ of rates in s⁻¹ over one saddle at one site, by harmonic transition-state theory. Each takes its method's energies, and r²SCAN+rVV10's quantum vibrations of the atoms that the zero-point terms cover, with those under 50 cm⁻¹ raised to that. The spread is that of the methods with dispersion. It isn't the whole error, since tunnelling, other paths, anharmonic motion and the other atoms' entropy are left out. None is given where a barrier is too low for the theory, or from a molecule that the method binds by under 3kT. They haven't been checked against measurements, and aren't rates of growth or etching.", "tables": [{"of": "From the adsorbed complex over saddle 2. The molecule can desorb instead, so this doesn't rank gases by how readily they react.", "rates": [{"celsius": 25, "log10_per_second": {"r²SCAN+rVV10": -21.9, "CCSD(T) on a cluster": -25.4, "HSE06-D3(BJ)": -22.8, "rev-vdW-DF2": -20.6, "RPBE": null, "ωB97M-V on a cluster": -23.4}, "spread_in_decades": 4.8}, {"celsius": 250, "log10_per_second": {"r²SCAN+rVV10": -7.6, "CCSD(T) on a cluster": -9.6, "HSE06-D3(BJ)": -8.1, "rev-vdW-DF2": -6.9, "RPBE": null, "ωB97M-V on a cluster": -8.5}, "spread_in_decades": 2.7}, {"celsius": 600, "log10_per_second": {"r²SCAN+rVV10": 0.0, "CCSD(T) on a cluster": -1.2, "HSE06-D3(BJ)": -0.4, "rev-vdW-DF2": 0.4, "RPBE": null, "ωB97M-V on a cluster": -0.6}, "spread_in_decades": 1.6}]}, {"of": "Backwards from the path's end over saddle 2. The molecule can desorb instead, so this doesn't rank gases by how readily they react.", "rates": [{"celsius": 25, "log10_per_second": {"r²SCAN+rVV10": -42.8, "CCSD(T) on a cluster": -50.1, "HSE06-D3(BJ)": -44.9, "rev-vdW-DF2": -41.2, "RPBE": null, "ωB97M-V on a cluster": -46.6}, "spread_in_decades": 8.9}, {"celsius": 250, "log10_per_second": {"r²SCAN+rVV10": -21.2, "CCSD(T) on a cluster": -25.4, "HSE06-D3(BJ)": -22.4, "rev-vdW-DF2": -20.3, "RPBE": null, "ωB97M-V on a cluster": -23.4}, "spread_in_decades": 5.1}, {"celsius": 600, "log10_per_second": {"r²SCAN+rVV10": -9.8, "CCSD(T) on a cluster": -12.3, "HSE06-D3(BJ)": -10.6, "rev-vdW-DF2": -9.3, "RPBE": null, "ωB97M-V on a cluster": -11.1}, "spread_in_decades": 3.0}]}]}, "notes": ["A separate search over sites and conformers found no product of this equation alone that lies more than 0.05 eV below this path's."], "states": {"about": "All of these are r²SCAN+rVV10's, unless a key names another method. An atom's number is its place in the cell, and a bonded neighbour is any atom within about 1.3 times the sum of the covalent radii, which at a saddle can be a mere contact. Energies count from the surface before the step, with any arriving gas far away. An imaginary wavenumber is from DFT's curvature along a direction that the optimiser's model gave, so its size is roughly a lower limit. Stiff vibrations are the harmonic ones above 1300 cm⁻¹, of the atoms around the reacting bonds alone. A slab's gap and edges are those of the whole thin slab at its k-points, surface states and underside included, so they aren't the material's own. Where a molecule has no bound empty level, its LUMO is a state of its box. The dipole is the whole cell's, and is positive where its positive end is on top. Bader's charges are from VASP's smooth valence density, in basins that critic2 found, and in tests lay up to 0.23 e from those of our DFT code (about 6% of Si's, and 10% of H's). ", "in_order": [{"state": "the surface before the step", "is": "a minimum", "lengths_Å": {"Si74–C94": 1.84}, "stiff_vibrations_per_cm": [1444, 1447, 3038, 3106, 3179], "bonded_neighbours_Å": {"Si74": "O77 1.61, O78 1.64, O63 1.66, C94 1.84", "C94": "H95 1.09, H96 1.09, H97 1.09, Si74 1.84"}, "bader_charges_e": {"Si74": 3.12, "C94": -0.75}, "gap_eV": {"r²SCAN+rVV10": 6.14, "HSE06-D3(BJ)": 6.96}, "band_edges_from_the_vacuum_eV": {"r²SCAN+rVV10": {"highest_filled": -7.25, "lowest_empty": -1.11}, "HSE06-D3(BJ)": {"highest_filled": -7.94, "lowest_empty": -0.98}}, "dipole_e_Å": 0.11}, {"state": "the first arriving gas", "is": "a molecule of HF", "lengths_Å": {"F114–H115": 0.92}, "stiff_vibrations_per_cm": [4055], "bonded_neighbours_Å": {"F114": "H115 0.92", "H115": "F114 0.92"}, "bader_charges_e": {"F114": -0.77, "H115": 0.77}, "homo_lumo_gap_eV": {"r²SCAN+rVV10": 9.72, "HSE06-D3(BJ)": 10.73}}, {"state": "the second arriving gas", "is": "a molecule of H₂O", "lengths_Å": {"O116–H117": 0.96}, "stiff_vibrations_per_cm": [1629, 3778, 3882], "bonded_neighbours_Å": {"O116": "H117 0.96, H118 0.96", "H117": "O116 0.96"}, "bader_charges_e": {"O116": -1.25, "H117": 0.62}, "homo_lumo_gap_eV": {"r²SCAN+rVV10": 7.19, "HSE06-D3(BJ)": 7.95}}, {"state": "the adsorbed complex", "is": "a minimum off the path, the lowest that was found with the gas whole, which may lie at another site", "energy_eV": -1.12, "lengths_Å": {"O116–H115": 1.55, "F114–H115": 0.97, "O116–H117": 0.97, "H118–O56": 1.92, "F114–Si24": 2.97}, "bonded_neighbours_Å": {"Si24": "O25 1.62, O28 1.62, O35 1.64, O9 1.64", "O56": "Si62 1.66, Si41 1.67", "F114": "H115 0.97", "H115": "F114 0.97", "O116": "H117 0.97, H118 0.97", "H117": "O116 0.97", "H118": "O116 0.97"}, "bader_charges_e": {"Si24": 3.25, "O56": -1.63, "F114": -0.82, "H115": 0.76, "O116": -1.31, "H117": 0.66, "H118": 0.68, "sum over the atoms from the gas": -0.02}, "gap_eV": {"r²SCAN+rVV10": 6.11, "HSE06-D3(BJ)": 6.96}, "dipole_e_Å": 0.11}, {"state": "the path's start", "is": "a minimum", "energy_eV": -0.86, "lengths_Å": {"Si74–F114": 3.55, "O116–H115": 3.53, "C94–H117": 4.86, "F114–H115": 0.95, "O116–H117": 0.97, "Si74–C94": 1.84}}, {"state": "saddle 1", "is": "a saddle", "energy_eV": 0.43, "lengths_Å": {"Si74–F114": 2.03, "O116–H115": 3.01, "C94–H117": 5.19, "F114–H115": 1.42, "O116–H117": 0.96, "Si74–C94": 1.85}, "angles_deg": {"H115–F114–Si74": 71, "C94–Si74–F114": 84, "F114–H115–O116": 70, "H117–O116–H115": 99, "O116–H117–C94": 89, "Si74–C94–H117": 74}, "imaginary_wavenumber_per_cm": 357, "bonded_neighbours_Å": {"Si74": "O63 1.66, O78 1.70, O77 1.73, C94 1.85, F114 2.03", "C94": "H96 1.09, H95 1.09, H97 1.09, Si74 1.85", "F114": "Si74 2.03", "H115": "O77 1.05", "O116": "H117 0.96, H118 0.97", "H117": "O116 0.96"}, "bader_charges_e": {"Si74": 3.11, "C94": -0.68, "F114": -0.82, "H115": 0.72, "O116": -1.32, "H117": 0.63}, "gap_eV": {"r²SCAN+rVV10": 5.86, "HSE06-D3(BJ)": 6.9}, "dipole_e_Å": 0.17, "other_bonds_since_the_reactants": "O77–H115 formed"}, {"state": "intermediate 1", "is": "a minimum", "energy_eV": -0.14, "lengths_Å": {"Si74–F114": 1.74, "O116–H115": 1.47, "C94–H117": 4.61, "F114–H115": 2.21, "O116–H117": 0.96, "Si74–C94": 1.87}, "other_bonds_since_the_reactants": "O77–H115 formed"}, {"state": "saddle 2", "is": "a saddle", "energy_eV": 0.94, "lengths_Å": {"Si74–F114": 1.66, "O116–H115": 1.03, "C94–H117": 1.52, "F114–H115": 2.63, "O116–H117": 1.14, "Si74–C94": 2.12}, "angles_deg": {"H115–F114–Si74": 68, "C94–Si74–F114": 83, "F114–H115–O116": 81, "H117–O116–H115": 92, "O116–H117–C94": 173, "Si74–C94–H117": 77}, "imaginary_wavenumber_per_cm": 698, "bonded_neighbours_Å": {"Si74": "F114 1.66, O77 1.67, O78 1.68, O63 1.71, C94 2.12", "C94": "H97 1.09, H95 1.09, H96 1.11, Si74 2.12", "F114": "Si74 1.66", "H115": "O116 1.03", "O116": "H118 0.97, H115 1.03, H117 1.14", "H117": "O116 1.14"}, "bader_charges_e": {"Si74": 3.19, "C94": -0.58, "F114": -0.86, "H115": 0.7, "O116": -1.25, "H117": 0.58}, "gap_eV": {"r²SCAN+rVV10": 5.75, "HSE06-D3(BJ)": 6.36}, "dipole_e_Å": 0.47}, {"state": "the path's end", "is": "a minimum", "energy_eV": -2.15, "lengths_Å": {"Si74–F114": 1.58, "O116–H115": 0.96, "C94–H117": 1.09, "F114–H115": 3.79, "O116–H117": 5.16, "Si74–C94": 3.81}, "bonded_neighbours_Å": {"Si74": "F114 1.58, O77 1.60, O78 1.62, O63 1.64", "C94": "H96 1.09, H95 1.09, H97 1.09, H117 1.09", "F114": "Si74 1.58", "H115": "O116 0.96", "O116": "H118 0.96, H115 0.96", "H117": "C94 1.09"}, "bader_charges_e": {"Si74": 3.25, "C94": 0.05, "F114": -0.84, "H115": 0.64, "O116": -1.3, "H117": 0.02}, "gap_eV": {"r²SCAN+rVV10": 5.69, "HSE06-D3(BJ)": 6.81}, "dipole_e_Å": -0.28}, {"state": "the surface after the step", "is": "a minimum", "lengths_Å": {"Si74–F114": 1.58}, "bonded_neighbours_Å": {"Si74": "F114 1.58, O77 1.60, O78 1.62, O63 1.64", "F114": "Si74 1.58"}, "bader_charges_e": {"Si74": 3.25, "F114": -0.84}, "gap_eV": {"r²SCAN+rVV10": 5.99, "HSE06-D3(BJ)": 6.85}, "band_edges_from_the_vacuum_eV": {"r²SCAN+rVV10": {"highest_filled": -7.38, "lowest_empty": -1.38}, "HSE06-D3(BJ)": {"highest_filled": -8.07, "lowest_empty": -1.22}}, "dipole_e_Å": -0.13}, {"state": "the first leaving gas", "is": "a molecule of CH₄", "lengths_Å": {"C94–H117": 1.09}, "bonded_neighbours_Å": {"C94": "H97 1.09, H117 1.09, H95 1.09, H96 1.09", "H117": "C94 1.09"}, "bader_charges_e": {"C94": 0.01, "H117": -0.01}, "homo_lumo_gap_eV": {"r²SCAN+rVV10": 9.67, "HSE06-D3(BJ)": 10.15}}, {"state": "the second leaving gas", "is": "a molecule of H₂O", "lengths_Å": {"O116–H115": 0.96}, "stiff_vibrations_per_cm": [1635, 3777, 3881], "bonded_neighbours_Å": {"H115": "O116 0.96", "O116": "H118 0.96, H115 0.96"}, "bader_charges_e": {"H115": 0.61, "O116": -1.23}, "homo_lumo_gap_eV": {"r²SCAN+rVV10": 7.19, "HSE06-D3(BJ)": 7.95}}]}, "structures": {"about": "Positions in Å of the reacting groups and the atoms that hold them, with the vacuum along +z. The minima and saddles are r²SCAN+rVV10's. The slab is periodic in its plane, so two bonded atoms may be printed a cell apart.", "the path's start": "O63 7.04 2.70 13.54; Si74 7.37 1.80 14.89; O77 6.18 0.68 14.95; O78 8.73 0.90 14.80; C94 7.23 2.74 16.47; H95 8.19 2.80 16.99; H96 6.85 3.75 16.33; H97 6.53 2.20 17.12; F114 4.06 1.54 16.14; H115 4.78 1.15 15.66; O116 1.69 2.80 15.19; H117 2.48 2.34 15.51; H118 2.03 3.40 14.51", "saddle 1": "O63 7.06 2.70 13.53; Si74 7.29 1.92 14.97; O77 6.23 0.56 15.12; O78 8.60 0.87 14.70; C94 7.69 2.62 16.63; H95 8.74 2.46 16.90; H96 7.44 3.67 16.74; H97 7.07 2.07 17.35; F114 5.41 2.59 15.38; H115 5.39 1.17 15.28; O116 2.59 2.25 15.43; H117 2.52 2.34 16.39; H118 3.49 2.56 15.25", "saddle 2": "O63 7.05 2.61 13.51; Si74 7.31 1.92 15.05; O77 6.10 0.77 15.04; O78 8.65 0.99 14.67; C94 7.96 1.67 17.05; H95 8.85 2.26 16.84; H96 7.65 2.13 18.01; H97 8.30 0.65 17.26; F114 6.55 3.26 15.68; H115 5.30 1.04 16.33; O116 5.32 1.49 17.25; H117 6.45 1.65 17.19; H118 4.97 2.39 17.09", "the path's end": "O63 7.04 2.70 13.49; Si74 7.38 1.81 14.82; O77 6.22 0.72 15.00; O78 8.77 0.98 14.83; C94 8.27 0.24 18.18; H95 8.75 1.19 17.96; H96 8.29 0.06 19.26; H97 8.81 -0.56 17.67; F114 7.31 2.78 16.06; H115 3.84 1.41 15.33; O116 3.04 1.94 15.34; H117 7.24 0.26 17.84; H118 2.95 2.24 14.43"}, "run_times": ["search for the step's paths with the learned potential PET-MAD and D3(BJ) (118 atoms): 3,249 s on 16 vCPUs (Intel Xeon).", "starts for a second search with the learned potential PET-MAD and D3(BJ) (118 atoms): 488 s on 8 vCPUs (AMD EPYC).", "searches for saddles and their ends with a learned potential, and not DFT (118 atoms): 135 s on one shared H100.", "search for the lowest product with the learned potential PET-MAD and D3(BJ), 2 runs (115 to 118 atoms): 406 to 579 s each on 16 vCPUs (AMD EPYC).", "first guesses at the step's saddles with the learned potential PET-MAD and D3(BJ) (115 atoms): 493 s on 16 vCPUs (AMD EPYC).", "relaxations with a learned potential, and not DFT (110 atoms): 25 s on one shared H100.", "checks of the proposed structures with the learned potential PET-MAD and D3(BJ) (115 atoms): 43 s on 8 vCPUs (Intel Xeon).", "search for adsorbed complexes with the learned potential PET-MAD and D3(BJ), 4 runs (118 atoms): 659 to 886 s each on 16 vCPUs (AMD EPYC, Intel Xeon).", "single points of a molecule or a capped cluster in HSE06-D3(BJ), ωB97M-V, r²SCAN+rVV10, in a triple-zeta basis, in PySCF, 10 runs (2 to 19 atoms): 10 to 163 s each on 8 vCPUs (AMD EPYC).", "CCSD(T) of a molecule or a capped cluster in a triple-zeta basis, with MP2 in a quadruple-zeta one, in PySCF, 6 runs (2 to 14 atoms): 6 to 111 s each on 8 vCPUs (AMD EPYC).", "CCSD(T) of a molecule or a capped cluster in a triple-zeta basis, with MP2 in a quadruple-zeta one, in PySCF, 4 runs (19 atoms): 273 to 723 s each on 16 vCPUs (AMD EPYC)."]}